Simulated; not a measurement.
{"formula": "BeAl2O4", "space_group": "Pnma", "property": "relaxed structure and ground state", "method": {"name": "r²SCAN+rVV10", "program": "dft", "in_general": "The crystal is relaxed with density functional theory in a plane-wave PAW code, using r²SCAN+rVV10, with spin. That is r²SCAN, a meta-GGA functional, with the nonlocal rVV10 term for dispersion forces. DFT starts from a learned potential's guess (PET-MAD or PET-OMat) where that lies near the starting structure, and from the starting structure too where the guess goes far. A few collinear magnetic orders are tried wherever a moment survives, and the relaxation keeps the starting symmetry unless such an order lowers it. All this is at 0 K, for perfectly ordered crystals, without zero-point energy, spin–orbit coupling or a Hubbard U."}, "structure": {"cell": {"a": 9.385, "b": 5.464, "c": 4.416}, "sites": [["Be", "4c", 0.0926, 0.25, 0.4328], ["Al", "4a", 0, 0, 0], ["Al", "4c", 0.2725, 0.25, 0.9948], ["O", "4c", 0.0902, 0.25, 0.7866], ["O", "4c", 0.4332, 0.25, 0.241], ["O", "8d", 0.1634, 0.0155, 0.2566]], "relaxed_in": "r²SCAN+rVV10", "starting_structure": "a measured one from the Crystallography Open Database", "before_relaxation": {"space_group": "Pnma", "cell": {"a": 9.396, "b": 5.471, "c": 4.424}, "sites": [["Be", "4c", 0.0929, 0.25, 0.4333], ["Al", "4a", 0, 0, 0], ["Al", "4c", 0.2731, 0.25, 0.9949], ["O", "4c", 0.0901, 0.25, 0.7874], ["O", "4c", 0.433, 0.25, 0.2422], ["O", "8d", 0.1631, 0.0154, 0.2568]]}}, "values": {"volume_Å3_per_atom": 8.09, "density_g_per_cm3": 3.72, "formation_energy_eV_per_atom": -3.287, "cohesive_energy_eV_per_atom": 6.54, "band_gap_eV": 7.36, "least_direct_gap_eV": 7.36, "magnetic_order": "none"}, "measured": ["Measured at 298 K: a = 9.396 Å, b = 5.471 Å and c = 4.424 Å (Hazen and Finger, Physics and Chemistry of Minerals, 1987; COD 9005861). The relaxed volume is 0.4% smaller. In the measured cell, the relaxed fractional coordinates put every atom within 0.01 Å of its measured place."], "notes_on_the_results": {"notes": ["Relaxed BeAl₂O₄: space group Pnma, 28 atoms in the primitive cell, 8.09 Å³ per atom, 3.72 g/cm³", "Neighbours: Be has 4 O (1 at 1.56, 2 at 1.64 and 1 at 1.68 Å) [BeO₄ tetrahedron, angles 98 to 119°]. Al1 has 6 O (2 at 1.86, 2 at 1.89 and 2 at 1.91 Å) [AlO₆ octahedron, angles 83 to 97°]. Al2 has 6 O at 1.86 to 2.01 Å [AlO₆ octahedron, angles 79 to 100°]. O1 has 1 Be at 1.56 Å and 3 Al (2 at 1.86 and 1 at 1.94 Å). O2 has 1 Be at 1.68 Å and 3 Al (1 at 1.86 and 2 at 1.89 Å). O3 has 1 Be at 1.64 Å and 3 Al (1 at 1.89, 1 at 1.91 and 1 at 2.01 Å). The shortest Be–Al distance is 2.50 Å, Al–Al 2.73 Å and Be–Be 3.29 Å.", "Formation energy: −3.287 eV per atom, from hcp Be (space group P6_3/mmc), fcc Al (space group Fm-3m) and O₂ molecules.", "Cohesive energy: 6.54 eV per atom, from free atoms. The elements' own are Be 3.89, Al 3.74, O 2.85.", "Magnetism: no moments survive from a start with parallel spins.", "Band gap (r²SCAN+rVV10): 7.36 eV, direct, at Γ."]}, "run_times": {"this_calculation": ["r²SCAN+rVV10 single point, 2 runs (28 atoms): 14 s (48 k-points, spin-polarised) and 19 s (180 k-points) on 16 vCPUs (Intel Xeon).", "r²SCAN+rVV10 relaxation (28 atoms, 48 k-points, 5 steps): 51 s on 16 vCPUs (Intel Xeon).", "r²SCAN+rVV10 single point with band energies (28 atoms, 48 k-points, bands at 86 k-points): 12 s on 16 vCPUs (Intel Xeon).", "r²SCAN+rVV10 single point with band energies (28 atoms, 48 k-points, bands at 4 k-points): 11 s on 4 vCPUs (Intel Xeon).", "Together these used 26 vCPU-minutes."]}}